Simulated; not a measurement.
{"formula": "Rb4H4Te2O10·10H2O", "space_group": "P-1", "property": "Seebeck coefficient against doping and temperature", "of": {"carriers": "holes"}, "method": {"name": "Boltzmann equation at a constant relaxation time, on HSE06's bands with spin–orbit coupling, as our own script fitted them to its levels and r²SCAN's", "program": "The DFT code and BoltzTraP2 26.3.1", "known_error": "In our only tests with gaps over 1 eV in r²SCAN, on three oxides and TiCoSb, whose gaps reach 2.2 eV, it fell short of all 14 measured coefficients, typically by a third. Our checks add no k-points between the lines that a note describes, so a value can occasionally be off by several times what they show, above all where many bands cross near an edge, as in a supercell."}, "notes": ["Each mass is that of one parabolic band with as many holes and the same conductivity or Seebeck coefficient.", "The values without an axis are for grains of all orientations side by side. In so low a symmetry the axes are the conductivity's principal ones, which are found anew at each doping and temperature.", "While one sign of carrier conducts, the coefficient depends on how the relaxation time changes with energy, and not on its length. The second set of values has scattering in proportion to the density of states, which in doped crystals missed measurements by more, nearly always falling short, and sometimes had the wrong sign.", "Doping only moves the Fermi level in the static crystal's bands, which is crude at 10²¹ per cm³. Phonon drag and polarons are left out, and whether the crystal can be so doped or so heated isn't calculated.", "The remaining notes are on the crystal's structure and ground state.", "The gap in r²SCAN is typically 20 to 30% too narrow, by our tests."], "caution": "Some of these results are doubtful; see the notes after them.", "values": {"net_doping_per_cm3": [1e+18, 1e+19, 1e+20, 1e+21], "seebeck_coefficient_microvolt_per_K": {"300 K": [753, 554, 356, 156], "600 K": [794, 595, 396, 195], "900 K": [828, 630, 431, 233]}, "seebeck_coefficient_with_scattering_by_density_of_states_microvolt_per_K": {"300 K": [784, 586, 388, 195], "600 K": [813, 615, 416, 213], "900 K": [839, 641, 442, 242]}, "seebeck_coefficient_by_axis_microvolt_per_K": {"best conducting": {"300 K": [776, 577, 379, 186], "600 K": [805, 607, 408, 204], "900 K": [821, 622, 424, 221]}, "second": {"300 K": [724, 525, 325, 111], "600 K": [770, 572, 373, 176], "900 K": [842, 644, 446, 258]}, "third": {"300 K": [720, 522, 322, 111], "600 K": [772, 574, 375, 176], "900 K": [845, 647, 449, 258]}}, "conductivity_over_relaxation_time_1e18_per_ohm_m_s": {"300 K": [0.00042, 0.0042, 0.041, 0.35], "600 K": [0.00027, 0.0027, 0.027, 0.25], "900 K": [0.00021, 0.0021, 0.021, 0.2]}, "conductivity_over_relaxation_time_by_axis_1e18_per_ohm_m_s": {"best conducting": {"300 K": [0.00071, 0.0071, 0.07, 0.63], "600 K": [0.00054, 0.0054, 0.054, 0.51], "900 K": [0.00043, 0.0043, 0.043, 0.41]}, "second": {"300 K": [0.0004, 0.004, 0.039, 0.31], "600 K": [0.0002, 0.002, 0.02, 0.17], "900 K": [0.00015, 0.0015, 0.015, 0.14]}, "third": {"300 K": [0.00014, 0.0014, 0.014, 0.11], "600 K": [7.2e-05, 0.00072, 0.0071, 0.06], "900 K": [5.6e-05, 0.00056, 0.0055, 0.05]}}, "fermi_level_below_the_valence_band_top_eV": {"300 K": [-0.2, -0.14, -0.08, -0.01], "600 K": [-0.42, -0.3, -0.18, -0.05], "900 K": [-0.65, -0.47, -0.29, -0.1]}, "conductivity_mass_in_electron_masses": {"300 K": [67, 67, 69, 81], "600 K": [100, 100, 100, 110], "900 K": [130, 130, 130, 140]}, "seebeck_mass_in_electron_masses": {"300 K": [7.4, 7.4, 7.3, 6.5], "600 K": [5.1, 5.1, 5.1, 4.6], "900 K": [4.5, 4.4, 4.4, 4.2]}, "highest_power_factor_over_relaxation_time_1e10_W_per_m_K2_s": {"300 K": 0.9, "600 K": 0.94, "900 K": 1.1}, "doping_at_that_power_factor_per_cm3": {"300 K": 6e+20, "600 K": 1e+21, "900 K": 1e+21}, "seebeck_coefficient_at_that_power_factor_microvolt_per_K": {"300 K": 196, "600 K": 195, "900 K": 233}, "gap_of_these_bands_eV": 5.2}, "structure": {"cell": {"a": 7.071, "b": 8.3, "c": 9.348, "alpha": 101.89, "beta": 98.27, "gamma": 94.76}, "sites": [["Rb", "2i", 0.0564, 0.0434, 0.2056], ["Rb", "2i", 0.4406, 0.6328, 0.7095], ["H", "2i", 0.0047, 0.5579, 0.1834], ["H", "2i", 0.086, 0.8568, 0.5012], ["H", "2i", 0.0974, 0.4525, 0.3734], ["H", "2i", 0.1079, 0.3553, 0.696], ["H", "2i", 0.1781, 0.3326, 0.4739], ["H", "2i", 0.2089, 0.3654, 0.032], ["H", "2i", 0.2111, 0.6594, 0.0202], ["H", "2i", 0.2811, 0.2073, 0.9425], ["H", "2i", 0.3086, 0.642, 0.1752], ["H", "2i", 0.3329, 0.9345, 0.9133], ["H", "2i", 0.3612, 0.736, 0.41], ["H", "2i", 0.4103, 0.8862, 0.0624], ["Te", "2i", 0.368, 0.0718, 0.6105], ["O", "2i", 0.0797, 0.4648, 0.7473], ["O", "2i", 0.1486, 0.1772, 0.5803], ["O", "2i", 0.2091, 0.5877, 0.0903], ["O", "2i", 0.2142, 0.4113, 0.4147], ["O", "2i", 0.2176, 0.8497, 0.5513], ["O", "2i", 0.2157, 0.2474, 0.0266], ["O", "2i", 0.2983, 0.8649, 0.9816], ["O", "2i", 0.3812, 0.0749, 0.8107], ["O", "2i", 0.4048, 0.0526, 0.3997], ["O", "2i", 0.4578, 0.7175, 0.3448]], "relaxed_in": "r²SCAN", "starting_structure": "a calculated one from the Materials Project"}, "ground_state": {"method": "r²SCAN", "program": "dft", "energy_above_hull_meV_per_atom": 0, "magnetic_order": "none"}, "notes_on_the_results": {"notes": ["The holes are so heavy that they may hop rather than move in bands, which the calculation assumes.", "The bands are r²SCAN's, corrected by a fit to HSE06's own levels at 36 k-points. Near the edges the fit misses a point that is left out of it by about 3 meV, on average.", "The bands have a gap of 5.20 eV, against a gap of 4.05 eV in r²SCAN with spin–orbit coupling.", "Within 0.3 eV of their top, the valence bands have maxima at the zone-boundary point k = (0.5, 0, −0.5) (one valley), at the zone-boundary point k = (0.5, 0.5, −0.5) (one valley, 0.06 eV lower), at the zone-boundary point k = (0, 0.5, 0) (one valley, 0.19 eV lower) and at the zone-boundary point k = (0, 0, 0.5) (one valley, 0.24 eV lower). Here k is in the reciprocal axes of the conventional cell. Valleys with a barrier of under 15 meV between them count as one. Where two bands cross, the interpolation can make the crossing look like a valley.", "The sums count the calculated bands' states within 1.2 eV of the band edges, with BoltzTraP2's limit on the Fermi function's argument (fd._FD_XMAX) set to 60. For the second set, our script finds the mean squared velocity at each energy in bins of 0.005 meV, on up to eight randomly shifted k-meshes.", "BoltzTraP2 interpolated the bands from 708 k-points that symmetry leaves distinct, and misses further points near the edges by about 1 meV. The crystal's lattice planes lie up to 9.0 Å apart, so each k-point near a band edge was put on a line of 16 across the zone, at right angles to those planes. As a check, the sums were repeated with lines of half as many, and with a Fourier series that is smoother from one line to the next, each time with other random shifts. That changes the given tables of Seebeck coefficients and conductivities by 1% or less, with a coefficient's size taken as at least 86 μV/K and at most 500.", "The highest power factor is sought among the dopings of 10¹⁷ to 10²¹ per cm³ that give the coefficient the carriers' own sign, and leave the Fermi level within 0.5 eV of the gap. At 600 and 900 K it is still rising at one of those limits."]}, "run_times": {"this_property": ["r²SCAN+SOC single point with band energies, 6 runs (50 atoms, 24 k-points): from 27 s (bands at 4 k-points) to 2.2 min (bands at 51 k-points) on 16 vCPUs (Intel Xeon), summing to 7.5 min.", "Gaussian-process model of a hybrid's correction to the bands, 3 runs: 1 to 3 s each on 4 vCPUs (AMD EPYC), summing to 6 s.", "HSE06+SOC single point with band energies, 4 runs (50 atoms, 8 k-points, light settings): from 2.9 min to 4.3 min (both of those: bands at 9 k-points) on 32 vCPUs (Intel Xeon), summing to 14 min.", "r²SCAN+SOC single point with band energies, 8 runs (50 atoms, 24 k-points): from 99 s to 5.3 min (both of those: bands at 75 k-points) on 16 vCPUs (Intel Xeon), summing to 25 min.", "BoltzTraP2, band interpolation and Boltzmann transport, 3 runs (50 atoms, 22 bands): from 22 s (356 irreducible k-points) to 33 s (708 irreducible k-points) on 4 vCPUs, summing to 79 s.", "BoltzTraP2, band interpolation and search for valleys (50 atoms, 22 bands, 115 irreducible k-points): 3 s on 4 vCPUs (Intel Xeon).", "Together these used 16 vCPU-hours."]}}